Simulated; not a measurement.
{"material": "amorphous Ge₂₄Te₇₆", "nominal_atomic_percent": {"Ge": 24.0, "Te": 76.0}, "how_its_cells_were_made": "A learned potential (a NEP) cooled 6 melts of about 100 atoms (starting temperature 1200 K) at 0.7 K/ps, under 0.3 GPa, and another, PET-MAD, annealed them. VASP, in r²SCAN+rVV10 without spin, then relaxed each glass's atoms and volume at 0 K. The melts were cooled under a load, which was chosen to bring six trial glasses near their measured densities. So fast a quench leaves more disorder than a real glass has, and the composition may really crystallise or unmix.", "cell": "Number 3 of 6. One cell's values scatter about the glass's.", "atoms_in_the_cell": {"Ge": 24, "Te": 76}, "structure": {"method": "A learned potential's quench, last relaxed in r²SCAN+rVV10 by our DFT code.", "cubic_cell_side_angstrom": 15.386, "positions_angstrom": {"Ge": [[11.74, 6.05, 6.87], [5.17, 12.25, 10.05], [7.95, 14.13, 8.2], [7.69, 7.75, 2.49], [0.47, 5.43, 0.82], [3.18, 10.94, 7.08], [9.72, 2.69, 15.17], [6.23, 1.68, 0.38], [10.82, 4.9, 2.83], [1.24, 4.99, 12.51], [12.9, 14.92, 11.25], [1.72, 11.46, 12.26], [1.25, 8.27, 14.68], [6.11, 3.92, 12.86], [8.08, 4.72, 6.11], [5.1, 4.57, 9.3], [4.69, 3.09, 5.34], [3.83, 8.88, 9.86], [11.95, 8.51, 10.04], [8.79, 8.95, 14.98], [13.63, 13.79, 0.21], [8.83, 6.59, 9.06], [11.93, 9.8, 13.62], [14.83, 6.46, 4.49]], "Te": [[4.18, 0.59, 1.63], [6.69, 0.28, 13.55], [8.77, 3.52, 12.73], [5.09, 5.69, 5.33], [13.7, 9.46, 11.77], [14.6, 4.49, 8.72], [3.16, 13.5, 6.66], [0.16, 8.58, 2.86], [8.39, 1.36, 1.82], [5.38, 13.58, 14.9], [14.39, 13.97, 9.25], [9.86, 10.06, 9.68], [7.43, 12.66, 1.14], [3.24, 13.98, 9.45], [9.43, 1.35, 10.7], [11.19, 5.98, 10.1], [6.03, 0.51, 7.98], [6.82, 14.52, 3.33], [5.64, 6.08, 11.5], [15.35, 12.11, 5.38], [6.46, 7.93, 0.17], [8.19, 5.21, 3.08], [7.63, 13.05, 10.59], [9.26, 13.79, 4.49], [0.15, 7.18, 8.33], [15.15, 4.26, 2.98], [1.57, 10.13, 8.97], [11.28, 2.62, 3.98], [1.18, 3.52, 14.63], [0.55, 0.79, 9.82], [3.7, 3.02, 2.94], [13.03, 10.03, 0.64], [13.77, 12.94, 13.1], [6.54, 9.09, 4.49], [4.23, 6.67, 7.83], [11.55, 4.57, 0.35], [8.15, 12.22, 6.42], [13.96, 14.43, 4.96], [13.18, 0.94, 0.7], [11.93, 2.49, 10.12], [5.51, 10.36, 8.2], [1.75, 10.8, 14.93], [5.78, 4.22, 0.03], [10.54, 3.4, 6.53], [11.8, 12.38, 1.42], [0.13, 0.19, 2.88], [7.81, 8.39, 10.6], [4.41, 2.06, 12.05], [3.17, 2.54, 7.39], [12.06, 6.84, 4.13], [14.28, 7.07, 14.86], [10.36, 15.18, 8.3], [2.42, 9.44, 5.09], [2.43, 7.34, 12.56], [7.04, 1.88, 5.74], [4.39, 10.32, 3.35], [0.94, 1.23, 6.37], [0.58, 13.36, 1.31], [10.41, 7.73, 13.36], [7.86, 4.22, 8.89], [14.54, 3.29, 6.06], [9.32, 7.36, 6.61], [10.84, 12.22, 13.28], [4.36, 10.62, 12.01], [2.82, 13.94, 12.72], [2.54, 3.72, 10.65], [13.28, 8.71, 7.77], [13.66, 10.13, 4.37], [0.77, 0.42, 12.59], [2.49, 7.05, 1.26], [8.11, 11.14, 13.79], [12.96, 3.1, 12.66], [10.95, 13.17, 10.44], [14.2, 5.51, 11.59], [11.22, 0.81, 14.0], [9.94, 8.93, 1.96]]}}, "density": {"method": "The volume that VASP's r²SCAN+rVV10 gave after the learned potential's quench.", "known_error": "It was about 4% under the measured density in 32 chalcogenide glasses and films.", "g_per_cm3": 5.22}, "thermal_conductivity": {"method": "Calculated by the harmonic theory of Allen and Feldman, in r²SCAN+rVV10 without spin, by our plane-wave PAW DFT code. That relaxed the cell's atoms again at its volume, to 0.003 eV/Å, and found its force constants by perturbation theory, at 300 eV and Γ. They were interpolated to 4×4×4 wavevectors. The long-ranged forces of the Born charges are left out in this cell, where the filled and empty levels at that k-point, which may be a defect's, lie within 0.5 eV, and the levels there are smeared by 0.05 eV. A mode's diffusivity sums its couplings to the others by the heat flux, and we gave that sum's delta function a Gaussian's standard deviation of 0.27 meV, which is four spacings of the lower half of the modes. The modes have Bose–Einstein statistics, and the structure is frozen at every temperature. Anharmonicity, the long free paths of sound waves, any electrons' heat and a film's interfaces are left out.", "known_error": "It usually reads low, and it failed its check on changes. For about 35 chalcogenide glasses and films at room temperature, it gave a median of about 0.75 of the measured value, and 0.6 to 1.15 for eight in ten. Most bulk selenides read about 0.7, as did Ge₂Sb₂Te₅, the best-measured film, while one laboratory's films and two Te-rich glasses mostly read high. It followed the changes among bulk Ge–Ga–Se glasses, but among like tellurides it did worse than assuming none. Other temperatures are unchecked, and many such glasses soften or crystallise below 600 K.", "at_300_k_w_per_m_k": 0.118, "along_x_y_and_z_at_300_k_w_per_m_k": [0.105, 0.111, 0.139], "by_temperature_w_per_m_k": {"100 K": 0.113, "150 K": 0.116, "200 K": 0.117, "250 K": 0.118, "300 K": 0.118, "400 K": 0.119, "500 K": 0.119, "600 K": 0.119}}, "run_times": ["r²SCAN+rVV10 relaxation, perturbation theory and Allen–Feldman sums in our DFT code (100 atoms): 2,943 s on 16 vCPUs (AMD EPYC)."]}